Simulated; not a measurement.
{"material": "amorphous SiO₂/largely crystalline HfO₂ with an oxide layer of 50% Gd and 50% P", "family": "dipole layers between amorphous silica and largely crystalline hafnia", "design": {"dopant": "P", "codopant": "Gd", "share": 50}, "added_cations_1e14_per_cm2": {"Gd": 3.63, "P": 3.63}, "method": "Learned potentials made this structure. NEP89 quenched the two films, and PET-MAD relaxed them, and then, with every mass set to 25 u, melted the middle of the stack at 5000 K, held it at 3200 K for 4.5 ps, cooled it to 1400 K in 9 ps and then to 100 K, and relaxed it. r²SCAN in VASP at 420 eV (PAW, Γ point, dipole correction) then relaxed it for up to 12 steps, towards 0.12 eV/Å. Atoms tagged 0 stayed where the potentials put them, and those tagged 2 moved as one body. A threshold shift is the vacuum step of a blank, which is the same stack with a layer of HfO₂, less this stack's. The learned potential is poor for open 4f shells, so it melted Y in place of Gd, and only the DFT relaxation tells the two apart. There Gd is trivalent, with its 4f electrons held in the core, so their levels are left out of the gap. In trials with P alone, no chain of bonds joined the silica to the hafnia in 3 of 16 cells. The shift of such a cell is that of two separate faces with the oxide between them, and not of a bonded gate stack. Our DFT code has no PAW file of Eu, Gd or Yb with 4f in the core, so VASP calculated these cells. The undoped ones are our DFT code's.", "check_against_measurements": "This method missed its check: for six elements, differences between mean shifts were 0.32 V off, where 0.25 was allowed and predicting no change gives 0.44. That supports a large change's direction, and not its size. The other quantities are unchecked. Measured with Gd alone, in other stacks: about −0.35 V from a cap of unknown dose, though +0.11 V without the gate's silicon overlayer (Caraveo-Frescas et al., Applied Physics Letters, 2012). No measured shift was compared for P.", "limits": "There is no silicon channel, gate metal or fixed charge, and the layer was put at the interface by hand. The potentials have no explicit long-range electrostatics. PET-MAD's energies favour large dipoles more than r²SCAN's do, so it probably exaggerates differences between layers. The slab's free faces can set its gap. The melt's height is fixed by an assumed volume for each oxide, which the added thickness mostly repeats.", "note": "This is one small glass. Its step scatters from glass to glass by 0.6 to 1.2 V, depending on the layer, so only the mean of many is a prediction. A state's shares are of its weight inside VASP's PAW spheres, and another division would give other shares.", "zero_of_the_shifts": "The blank only adds HfO₂ to HfO₂, which should shift nothing, yet its vacuum step lies 0.26 ± 0.05 V from that of the stack with no layer, for an unknown cause. So the zero of these shifts is unsure by about that much, and those from the blank were mostly more negative than the measured ones.", "threshold_shift_of_all_cells_V": {"mean": -0.364, "standard_error": 0.089, "cells": 127, "mean_from_the_stack_with_no_layer": -0.092}, "r2SCAN": {"vacuum_step_hafnia_less_silica_eV": -1.65, "slab_gap_eV": 3.966, "highest_filled_state_shares": {"O": 0.95, "Si": 0.0, "Hf": 0.04, "P": 0.0, "Gd": 0.01}, "lowest_empty_state_shares": {"O": 0.13, "Si": 0.0, "Hf": 0.86, "P": 0.0, "Gd": 0.01}, "threshold_shift_V": 0.262, "largest_force_left_eV_per_angstrom": 0.117, "dopants": {"Gd": {"effective_coordination_number": 4.88, "oxygen_bond_angstrom": 2.279, "share_of_its_oxygens_on_Si": 0.39, "share_of_its_oxygens_on_Hf": 0.5}, "P": {"effective_coordination_number": 3.93, "oxygen_bond_angstrom": 1.536, "share_of_its_oxygens_on_Si": 0.25, "share_of_its_oxygens_on_Hf": 0.56}}, "Si_O_Si_bridges": 43, "oxygens_on_one_Si": 10, "O_O_bonds": 0}, "structure_from_the_learned_potentials": {"cell_angstrom": [10.5, 10.5, 30.0], "elements": "O O O Si O O Si Si O O O O O O Si O O Si Si O O O Si O O Si Si Si Si O O O Si Si O O O O O O O O O Si O Si O O O O O O Si Si Si O Si O Si O Si O O Si O Si Si O O O O O O O Hf O O O Hf O O O Hf O O O O Hf Hf Hf O Hf Hf Hf O Hf Hf O Hf O Hf Hf O O O Hf Hf O O O O O Hf O O O Hf O O O Hf Hf O Hf O Hf Hf O O O O O O O O O Hf O O O O O O O O P Gd O O O O O P O Gd O O O O O O Gd O P Gd P O O", "tags": "001010111011001110000110000011110101011110001100110011000111111100001100212122211211121222112121112111212212211112122212222121111112221122221212111111111111111111111111", "positions_angstrom": [[1.993, 1.491, 9.007], [4.124, 2.274, 7.61], [2.689, 9.155, 14.672], [9.264, 4.665, 6.086], [8.848, 9.165, 10.32], [5.684, 2.677, 5.578], [4.761, 10.045, 9.674], [3.895, 3.848, 11.439], [8.009, 1.126, 10.303], [8.797, 4.752, 7.64], [4.827, 7.314, 12.739], [7.212, 10.014, 12.167], [2.145, 7.383, 8.07], [10.11, 0.345, 8.762], [6.495, 4.951, 10.23], [8.325, 7.605, 12.415], [3.347, 3.347, 10.007], [0.971, 0.713, 7.999], [4.201, 2.12, 6.004], [4.209, 0.537, 5.642], [8.827, 8.846, 6.095], [4.011, 2.95, 12.784], [8.664, 10.447, 9.363], [0.707, 1.694, 6.717], [6.186, 9.282, 6.075], [2.077, 8.446, 6.837], [9.853, 7.606, 6.405], [4.667, 9.713, 6.463], [5.378, 2.533, 13.598], [2.355, 8.815, 12.345], [9.115, 4.348, 13.627], [6.401, 4.699, 8.641], [0.854, 7.152, 9.035], [10.304, 3.366, 13.31], [7.365, 2.613, 7.709], [5.433, 4.202, 11.164], [4.688, 10.034, 8.051], [3.532, 7.35, 10.545], [0.892, 6.351, 12.784], [1.054, 8.362, 10.122], [5.059, 1.988, 15.078], [10.065, 7.369, 8.031], [2.804, 2.816, 5.431], [7.881, 3.848, 8.627], [3.206, 9.948, 10.14], [6.752, 0.846, 11.366], [1.689, 9.894, 7.442], [1.978, 3.761, 7.708], [0.575, 3.853, 11.943], [6.278, 6.48, 10.631], [3.549, 8.567, 6.162], [7.71, 10.076, 8.098], [2.529, 8.621, 10.712], [1.239, 5.306, 11.576], [2.926, 2.761, 8.577], [8.186, 3.61, 5.412], [1.425, 3.113, 6.323], [5.561, 8.819, 10.364], [0.007, 0.347, 13.65], [9.795, 9.729, 12.754], [5.1, 7.469, 11.166], [9.9, 1.801, 13.269], [5.477, 0.837, 10.328], [8.524, 9.088, 11.918], [9.304, 6.249, 5.669], [7.235, 2.443, 6.087], [7.643, 9.903, 6.488], [7.726, 0.898, 5.796], [8.009, 4.123, 10.249], [0.88, 5.819, 10.033], [0.268, 4.088, 5.752], [0.856, 7.983, 5.854], [8.346, 4.918, 24.535], [7.483, 7.043, 19.764], [1.801, 3.165, 24.159], [2.986, 0.08, 17.622], [8.343, 1.418, 24.531], [0.33, 10.166, 22.774], [9.716, 8.415, 23.06], [4.134, 5.056, 20.883], [4.744, 1.907, 20.734], [0.328, 3.167, 22.772], [3.486, 8.729, 18.32], [9.874, 6.534, 18.536], [9.658, 4.894, 20.988], [3.053, 10.173, 22.576], [4.372, 7.514, 20.044], [1.802, 10.166, 24.161], [1.802, 6.664, 24.155], [7.053, 6.666, 24.163], [4.997, 4.9, 15.624], [10.498, 3.13, 20.326], [4.468, 8.418, 23.057], [0.637, 10.19, 20.359], [3.096, 8.418, 24.527], [6.646, 2.341, 20.247], [5.859, 5.957, 20.0], [2.476, 6.098, 15.779], [7.049, 3.165, 24.16], [9.743, 6.919, 15.936], [9.26, 6.755, 20.387], [0.865, 6.541, 17.011], [0.653, 1.417, 24.587], [0.884, 3.488, 14.626], [3.096, 4.915, 24.526], [9.716, 1.416, 23.06], [8.056, 2.466, 17.344], [5.905, 8.42, 24.588], [5.578, 3.165, 22.769], [1.685, 1.905, 20.048], [6.219, 2.536, 18.36], [6.705, 4.27, 20.509], [3.199, 3.224, 20.176], [3.055, 6.668, 22.571], [8.941, 2.954, 19.042], [5.581, 6.668, 22.773], [4.463, 1.415, 23.06], [0.655, 4.919, 24.585], [2.054, 8.646, 20.062], [8.304, 10.166, 22.576], [7.051, 10.166, 24.16], [9.714, 4.916, 23.06], [8.346, 8.416, 24.533], [3.969, 5.637, 17.185], [0.655, 8.413, 24.586], [2.601, 6.548, 20.476], [1.118, 10.385, 16.835], [1.584, 8.453, 17.235], [0.113, 10.48, 18.522], [3.68, 3.666, 18.258], [5.886, 5.706, 18.079], [8.303, 6.666, 22.577], [0.33, 6.665, 22.766], [5.904, 4.916, 24.584], [9.915, 1.32, 21.002], [1.649, 4.592, 20.4], [4.467, 4.916, 23.055], [5.902, 1.415, 24.586], [3.049, 3.162, 22.572], [3.095, 1.418, 24.535], [2.475, 6.351, 18.494], [8.3, 3.17, 22.576], [9.959, 8.562, 20.912], [5.582, 10.167, 22.767], [7.182, 6.076, 15.12], [0.706, 3.114, 16.133], [4.396, 1.745, 17.098], [10.476, 10.451, 15.211], [4.392, 7.591, 17.072], [7.358, 0.624, 17.0], [1.748, 2.034, 16.496], [7.514, 8.855, 17.866], [6.459, 4.726, 15.176], [6.323, 3.952, 13.862], [9.258, 6.429, 13.828], [7.333, 0.368, 19.508], [0.778, 4.36, 17.011], [7.28, 3.918, 16.218], [9.818, 2.466, 16.327], [1.614, 0.498, 13.269], [5.337, 10.136, 18.155], [7.87, 6.845, 17.316], [2.873, 5.079, 11.843], [6.89, 10.202, 18.191], [2.962, 6.987, 13.748], [2.816, 9.993, 13.386], [4.101, 0.095, 13.029], [6.429, 1.87, 12.559]]}, "structure_after_r2SCAN": {"cell_angstrom": [10.5, 10.5, 30.0], "elements": "O O O Si O O Si Si O O O O O O Si O O Si Si O O O Si O O Si Si Si Si O O O Si Si O O O O O O O O O Si O Si O O O O O O Si Si Si O Si O Si O Si O O Si O Si Si O O O O O O O Hf O O O Hf O O O Hf O O O O Hf Hf Hf O Hf Hf Hf O Hf Hf O Hf O Hf Hf O O O Hf Hf O O O O O Hf O O O Hf O O O Hf Hf O Hf O Hf Hf O O O O O O O O O Hf O O O O O O O O P Gd O O O O O P O Gd O O O O O O Gd O P Gd P O O", "tags": "001010111011001110000110000011110101011110001100110011000111111100001100212122211211121222112121112111212212211112122212222121111112221122221212111111111111111111111111", "positions_angstrom": [[1.993, 1.491, 9.007], [4.124, 2.274, 7.61], [2.484, 9.501, 14.72], [9.264, 4.665, 6.086], [8.816, 9.15, 10.242], [5.684, 2.677, 5.578], [4.744, 10.072, 9.659], [3.933, 3.848, 11.402], [8.021, 1.154, 10.248], [8.797, 4.752, 7.64], [4.991, 7.329, 12.725], [7.189, 10.047, 12.1], [2.145, 7.383, 8.07], [10.11, 0.345, 8.762], [6.512, 4.985, 10.185], [8.2, 7.59, 12.256], [3.361, 3.334, 10.0], [0.971, 0.713, 7.999], [4.201, 2.12, 6.004], [4.209, 0.537, 5.642], [8.827, 8.846, 6.095], [4.08, 2.991, 12.76], [8.666, 10.457, 9.33], [0.707, 1.694, 6.717], [6.186, 9.282, 6.075], [2.077, 8.446, 6.837], [9.853, 7.606, 6.405], [4.667, 9.713, 6.463], [5.503, 2.64, 13.501], [2.382, 8.845, 12.404], [9.147, 4.392, 13.441], [6.402, 4.693, 8.607], [0.854, 7.152, 9.035], [10.286, 3.357, 13.115], [7.365, 2.613, 7.709], [5.446, 4.255, 11.118], [4.688, 10.034, 8.051], [3.546, 7.366, 10.64], [0.95, 6.364, 12.613], [1.06, 8.324, 10.166], [5.264, 2.125, 14.992], [10.065, 7.369, 8.031], [2.804, 2.816, 5.431], [7.881, 3.848, 8.627], [3.197, 9.945, 10.153], [6.766, 0.884, 11.294], [1.689, 9.894, 7.442], [1.978, 3.761, 7.708], [0.608, 3.825, 11.77], [6.292, 6.523, 10.517], [3.549, 8.567, 6.162], [7.71, 10.076, 8.098], [2.527, 8.63, 10.759], [1.281, 5.272, 11.458], [2.926, 2.761, 8.577], [8.186, 3.61, 5.412], [1.425, 3.113, 6.323], [5.561, 8.853, 10.331], [-0.084, 0.385, 13.449], [9.755, 9.672, 12.632], [5.166, 7.504, 11.144], [9.796, 1.818, 13.018], [5.462, 0.872, 10.297], [8.457, 9.074, 11.819], [9.304, 6.249, 5.669], [7.235, 2.443, 6.087], [7.643, 9.903, 6.488], [7.726, 0.898, 5.796], [8.016, 4.16, 10.239], [0.92, 5.776, 9.936], [0.268, 4.088, 5.752], [0.856, 7.983, 5.854], [8.417, 4.952, 24.146], [7.504, 7.12, 19.403], [1.873, 3.199, 23.77], [3.001, 0.05, 17.44], [8.414, 1.452, 24.142], [0.401, 10.2, 22.385], [9.788, 8.449, 22.672], [4.173, 5.101, 20.536], [4.796, 1.985, 20.375], [0.399, 3.201, 22.383], [3.522, 8.701, 18.048], [9.919, 6.514, 18.268], [9.701, 4.917, 20.63], [3.124, 10.207, 22.187], [4.394, 7.604, 19.795], [1.873, 10.2, 23.773], [1.874, 6.698, 23.766], [7.124, 6.699, 23.774], [5.032, 5.158, 15.233], [10.541, 3.168, 19.939], [4.539, 8.452, 22.669], [0.638, 10.181, 19.972], [3.168, 8.452, 24.139], [6.735, 2.478, 19.96], [5.873, 6.064, 19.716], [2.466, 6.052, 15.545], [7.12, 3.199, 23.771], [9.832, 6.986, 15.702], [9.246, 6.776, 20.077], [0.898, 6.516, 16.793], [0.724, 1.45, 24.199], [0.9, 3.442, 14.392], [3.168, 4.949, 24.137], [9.787, 1.45, 22.671], [8.005, 2.595, 17.027], [5.976, 8.453, 24.199], [5.649, 3.198, 22.381], [1.725, 1.996, 19.654], [6.247, 2.667, 18.104], [6.758, 4.406, 20.233], [3.233, 3.282, 19.853], [3.126, 6.701, 22.183], [8.892, 2.99, 18.748], [5.652, 6.701, 22.384], [4.535, 1.449, 22.671], [0.726, 4.952, 24.196], [2.02, 8.601, 19.775], [8.375, 10.2, 22.188], [7.122, 10.2, 23.771], [9.785, 4.95, 22.672], [8.418, 8.45, 24.144], [4.004, 5.632, 16.898], [0.726, 8.447, 24.197], [2.595, 6.582, 20.172], [1.224, 10.301, 16.466], [1.629, 8.392, 16.999], [0.167, 10.419, 18.157], [3.71, 3.71, 17.939], [5.847, 5.76, 17.824], [8.374, 6.7, 22.188], [0.402, 6.699, 22.377], [5.975, 4.95, 24.196], [9.99, 1.361, 20.63], [1.683, 4.646, 20.093], [4.538, 4.95, 22.667], [5.973, 1.449, 24.197], [3.12, 3.195, 22.184], [3.166, 1.451, 24.147], [2.574, 6.363, 18.212], [8.371, 3.203, 22.187], [9.958, 8.58, 20.558], [5.654, 10.201, 22.378], [7.249, 6.252, 14.807], [0.701, 3.08, 15.9], [4.438, 1.713, 16.934], [10.388, 10.533, 15.009], [4.396, 7.611, 16.75], [7.338, 0.744, 16.733], [1.711, 1.974, 16.236], [7.639, 8.985, 17.583], [6.516, 4.926, 14.908], [6.44, 4.06, 13.656], [9.354, 6.495, 13.604], [7.345, 0.482, 19.225], [0.831, 4.317, 16.787], [7.296, 4.19, 16.031], [9.77, 2.548, 16.057], [1.512, 0.572, 13.004], [5.403, 10.131, 17.882], [7.914, 6.938, 17.028], [2.907, 5.073, 11.804], [6.944, 10.288, 17.914], [3.063, 6.879, 13.573], [2.718, 10.139, 13.345], [4.028, 0.196, 13.036], [6.502, 1.938, 12.459]]}, "run_times": ["melt and quench of 2 cells with the learned potential PET-MAD, 64 runs (168 atoms): 2,026 to 5,715 s each on 4 vCPUs (AMD EPYC, Intel Xeon).", "r²SCAN relaxation in VASP, 127 runs (168 atoms): 1,042 to 12,945 s each on 16 vCPUs (AMD EPYC, Intel Xeon).", "HSE06 single point in VASP, 4 runs (168 atoms): 2,112 to 3,821 s each on 16 vCPUs (AMD EPYC)."]}